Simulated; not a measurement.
{"property": "how strain changes a hop's barrier", "host": "zinc-blende GaAs", "formula": "GaAs", "defect": "an interstitial K", "symbol": "K_i", "method": "Plane-wave PAW DFT, in a supercell of 256 sites with one k-point away from Γ, Gaussian smearing of 0.01 eV and no symmetry, at 0 K and without vibrations, dispersion or spin–orbit coupling. The starts are the lowest form and the highest saddle of the lowest path for long-range travel that a search with elastic bands had found in r²SCAN, without strain and with an older build. r²SCAN relaxed the atoms to 0.005 eV/Å without strain, and to 0.01 at each strain of the series. The saddle, to twice those forces, came from a minimum-mode search that tested its curvature and order once but not its ends, and was mostly followed by relaxations across that mode and our own Newton steps along it. HSE06 and PBEsol each moved the atoms again, without strain. Each method has its own lattice and elastic constants, and its cutoff's middle is 450 eV in r²SCAN, 390 eV in HSE06 and 390 eV in PBEsol. Each relaxed cell was searched for lower electronic states. A strained one starts from the unstrained structure and magnetic order, so another form may come lower under strain. Dipoles come from the stress less the perfect supercell's, averaged over the defect's own symmetry. Charged formation energies have Kumagai and Oba's correction, with r²SCAN's static permittivity and its slope in the strain. Their dipoles take the band edge's own slope, in place of the program's estimated offset. A barrier is a plain difference of energies.", "known_error": "This kind missed its check against measurements. The main methods missed five measured migration volumes, all small, by 93% of their mean size on average. Only one was in a host with a gap, germanium, where r²SCAN has the right sign but over twice the size. No saddle's anisotropy was checked. A migration volume can depend on the supercell's size, mostly in oxides and Ge. In r²SCAN a larger supercell changed 13 of 77 migration volumes by over 10% and 0.5 Å³, with a median of 19% among those. Ten of them were among the 32 in oxides, and two among the five in Ge.", "definitions": "Strain and stress are positive in tension. The conventional cell's a lies along x and its b in the plane of x and y, and tensors are listed as xx, yy, zz, yz, xz and xy. The elastic dipole is minus the formation energy's slope in the strain, with the atoms' chemical potentials fixed. The relaxation volume is that energy's slope in the pressure, where 1 Å³ is 6.24 meV/GPa. It's the crystal's change of volume at a fixed number of sites. An atom's listed neighbours are only its nearest, and may leave out bonds that are over about a tenth longer. A charged defect's values depend on where its electrons go, and have the Fermi level tied to the valence band's top unless they name the conduction band. Where a strain splits either edge, dipoles and slopes take its mean. The barrier is the saddle's energy over the lowest form's, which needn't lie beside it, and leaves out the defect's formation. The migration dipole is the saddle's less the mean over the lowest form's orientations, and a positive migration volume means that pressure raises the barrier. Under biaxial strain the crystal is a film on the named plane with a free face, and under uniaxial stress a bar along the named direction with free sides, both by linear elasticity. Slopes are for the printed orientation under each equivalent plane or direction. The series takes at each sign the one that lowers the energy most, as if the defect could turn, and does so for the form and the saddle separately, so it gives the easiest copy of this hop, which needn't be enough for long-range travel. The barrier's slopes hold only while a strain splits the lowest form's orientations by less than kT.", "notes": ["This charge needn't be the stable one at a given Fermi level.", "At a biaxial strain of +2% in r²SCAN, the saddle may have changed its form, as an atom moved 0.42 Å."], "host_crystal": {"space_group": "F-43m", "a_b_c_Å": {"r²SCAN": [5.668, 5.668, 5.668], "HSE06": [5.684, 5.684, 5.684], "PBEsol": [5.659, 5.659, 5.659]}, "volume_per_atom_Å3": {"r²SCAN": 22.76, "HSE06": 22.95, "PBEsol": 22.66}, "bulk_modulus_GPa": {"r²SCAN": 72, "HSE06": 72, "PBEsol": 69}, "elastic_constants_in_r²SCAN_GPa": {"C11": 117, "C12": 50, "C44": 60}, "band_gap_eV": {"r²SCAN": 0.96, "HSE06": 1.28, "PBEsol": 0.43}, "gap_under_pressure_meV_per_GPa": {"r²SCAN": 110.7, "HSE06": 117.0, "PBEsol": 107.0}}, "lowest_form": {"charge": 1, "net_spin_μB": 0, "structure_in_r²SCAN": {"point_group_within_0.04_Å": "-43m", "in_words": "One K lies between the sites, with 4 Ga at 2.73 Å and 6 As at 2.92 Å.", "nearest_atoms_Å": ["K 0.00 0.00 0.00", "Ga 1.57 -1.57 1.57", "Ga -1.57 1.57 1.57", "Ga -1.57 -1.57 -1.57", "Ga 1.57 1.57 -1.57", "As -2.92 0.00 0.00", "As 0.00 -2.92 0.00", "As 2.92 0.00 0.00", "As 0.00 2.92 0.00", "As 0.00 0.00 2.92", "As 0.00 0.00 -2.92"]}, "Bader_charges_and_volumes_in_r²SCAN": "K +0.61 e and 14.1 Å³; the perfect host's As -0.77 e and 28.9 Å³; the perfect host's Ga +0.77 e and 16.6 Å³", "elastic_dipole_eV": {"r²SCAN": [14.1, 14.1, 14.1, 0.0, 0.0, 0.0], "HSE06": [13.5, 13.5, 13.5, 0.0, 0.0, 0.0], "PBEsol": [12.9, 12.9, 12.9, 0.0, 0.0, 0.0]}, "relaxation_volume_Å3": {"r²SCAN": 31.1, "HSE06": 30.1, "PBEsol": 29.8}, "relaxation_volume_with_the_Fermi_level_at_the_conduction_band_Å3": {"r²SCAN": 48.8, "HSE06": 48.9, "PBEsol": 46.9}}, "saddle": {"charge": 1, "net_spin_μB": 0, "structure_in_r²SCAN": {"point_group_within_0.04_Å": "1", "in_words": "One K lies between the sites, with 1 Ga at 2.73 Å, 2 As at 2.81 to 2.91 Å, 1 Ga at 3.00 Å, 1 Ga at 3.20 Å, 1 As at 3.30 Å, 1 Ga at 3.41 Å and 2 As at 3.52 to 3.54 Å. One Ga lies between the sites, with 3 As at 2.40 to 2.48 Å and 1 K at 2.73 Å. One As lies between the sites, with 3 Ga at 2.40 to 2.47 Å and 1 K at 2.81 Å. A site of Ga, which in the perfect crystal has 4 neighbours at a mean 2.45 Å, is empty, with 2 As at 2.53 to 2.56 Å and 1 As at 2.74 Å from its middle. A site of As, which in the perfect crystal has 4 neighbours at a mean 2.45 Å, is empty, with 3 Ga at 2.55 to 2.68 Å from its middle. The host's other largest moves are As by 0.39 Å, Ga by 0.34 Å and Ga by 0.33 Å.", "nearest_atoms_Å": ["Ga 1.46 -1.35 -1.62", "As -1.58 1.63 1.35", "K 0.17 -0.43 0.60", "Ga -2.23 2.28 -0.88", "As 2.19 0.81 -2.36", "As -0.71 -2.12 -2.36", "Ga 0.62 2.37 2.09", "Ga -2.40 -0.55 2.16", "As 2.38 -2.31 0.48", "As -0.75 -2.03 3.34", "Ga 3.75 -3.69 -0.97", "Ga 0.70 -3.53 1.94", "As 2.08 0.78 3.32"]}, "Bader_charges_and_volumes_in_r²SCAN": "K +0.72 e and 18.3 Å³; Ga +0.66 e and 16.9 Å³; As -0.78 e and 26.7 Å³", "elastic_dipole_eV": {"r²SCAN": [16.6, 16.2, 13.5, 4.5, -5.3, -7.4], "HSE06": [16.1, 15.6, 13.1, 4.6, -5.4, -7.1], "PBEsol": [14.4, 14.3, 12.2, 4.3, -4.4, -6.0]}, "relaxation_volume_Å3": {"r²SCAN": 34.2, "HSE06": 33.2, "PBEsol": 31.4}, "relaxation_volume_with_the_Fermi_level_at_the_conduction_band_Å3": {"r²SCAN": 51.9, "HSE06": 51.9, "PBEsol": 48.6}}, "hop": {"largest_moves_between_its_ends": "K by (-2.8, -2.8, 0.0) Å", "barrier_eV": {"r²SCAN": 1.34, "HSE06": 1.29, "PBEsol": 1.03}, "migration_dipole_eV": {"r²SCAN": [2.6, 2.2, -0.6, 4.5, -5.3, -7.4], "HSE06": [2.5, 2.1, -0.5, 4.6, -5.4, -7.1], "PBEsol": [1.5, 1.4, -0.7, 4.3, -4.4, -6.0]}, "migration_volume_Å3": {"r²SCAN": 3.1, "HSE06": 3.1, "PBEsol": 1.6}, "slopes_of_the_barrier": {"meV_per_%_of_biaxial_strain": {"(0 0 1)": {"r²SCAN": -53, "HSE06": -50, "PBEsol": -35}, "(0 1 0)": {"r²SCAN": -1, "HSE06": -3, "PBEsol": 5}, "(1 0 0)": {"r²SCAN": 6, "HSE06": 5, "PBEsol": 7}}, "meV_per_%_of_strain_under_uniaxial_stress": {"[1 1 0]": {"r²SCAN": 50, "HSE06": 48, "PBEsol": 44}, "[1 -1 0]": {"r²SCAN": -101, "HSE06": -97, "PBEsol": -79}, "[1 0 -1]": {"r²SCAN": -55, "HSE06": -56, "PBEsol": -43}, "[0 1 1]": {"r²SCAN": -43, "HSE06": -45, "PBEsol": -40}, "[0 1 -1]": {"r²SCAN": 49, "HSE06": 50, "PBEsol": 47}, "[1 0 1]": {"r²SCAN": 53, "HSE06": 53, "PBEsol": 48}}}, "classical_rates_with_an_assumed_prefactor_of_1e13_per_s": {"at_400_°C": {"log10_of_hops_per_s": {"r²SCAN": 3.0, "HSE06": 3.3, "PBEsol": 5.3}, "factor_at_1_GPa_of_pressure": {"r²SCAN": 0.72, "HSE06": 0.72, "PBEsol": 0.84}, "range_of_the_methods_in_decades": 2.3}}}, "agreement_of_the_methods": "Each of the defect's volumes and slopes has 3 methods. Of the 12 that aren't close to zero, they agree on every sign, and their range is a median 10% of the largest size.", "series_in_r²SCAN": {"hydrostatic_pressure": {"volume_change_%": [-1.5, 0.0, 1.5], "pressure_GPa": [1.13, 0.0, -1.05], "lowest_form": {"mean_distance_from_K_to_its_4_nearest_Ga_Å": [2.713, 2.727, 2.741]}, "saddle": {"mean_distance_from_K_to_its_2_nearest_Ga_Å": [2.862, 2.867, 2.873]}, "barrier_eV": [1.355, 1.337, 1.313]}, "biaxial_strain_on_(0 0 1)_unless_another_is_named": {"strain_%": [-2.0, -1.0, 0.0, 1.0, 2.0], "stress_GPa": [-2.68, -1.29, 0.0, 1.2, 2.31], "volume_change_per_unit_strain": 1.15, "lowest_form": {"mean_distance_from_K_to_its_4_nearest_Ga_Å": [2.707, 2.716, 2.727, 2.738, 2.749]}, "saddle": {"plane": ["(1 0 0)", "(1 0 0)", null, "(0 0 1)", "(0 0 1)"], "mean_distance_from_K_to_its_2_nearest_Ga_Å": [2.866, 2.865, 2.867, 2.839, 2.824]}, "barrier_eV": [1.29, 1.322, 1.337, 1.28, 1.217]}, "uniaxial_stress_along_[1 1 0]_unless_another_is_named": {"strain_%": [-1.0, 0.0, 1.0], "stress_GPa": [-1.26, 0.0, 1.19], "volume_change_per_unit_strain": 0.56, "lowest_form": {"mean_distance_from_K_to_its_4_nearest_Ga_Å": [2.722, 2.727, 2.732]}, "saddle": {"direction": ["[1 0 1]", null, "[1 -1 0]"], "mean_distance_from_K_to_its_2_nearest_Ga_Å": [2.869, 2.867, 2.849]}, "barrier_eV": [1.28, 1.337, 1.237]}}, "run_times": ["r²SCAN relaxation and search for lower states of the perfect supercell, in the DFT code (256 atoms): 281 s on 32 vCPUs (AMD EPYC).", "r²SCAN relaxation and search for lower states, in the DFT code (257 atoms): 462 s on 32 vCPUs (AMD EPYC 9755).", "r²SCAN relaxations and searches for lower states under strain of the perfect supercell, in the DFT code, 6 runs (256 atoms): 476 to 838 s each on 32 vCPUs (AMD EPYC, Intel Xeon).", "r²SCAN relaxations and searches for lower states under strain, in the DFT code (257 atoms): 3,646 s on 32 vCPUs (AMD EPYC 9755).", "r²SCAN saddle search and search for lower states, in the DFT code (257 atoms): 1,105 s on 32 vCPUs (AMD EPYC).", "r²SCAN saddle searches and searches for lower states under strain, in the DFT code (257 atoms): 4,342 s on 32 vCPUs (AMD EPYC 9755).", "HSE06 relaxation and search for lower states of the perfect supercell, in the DFT code (256 atoms): 90 s on one H200.", "HSE06 relaxation and search for lower states, in the DFT code (257 atoms): 109 s on one H100.", "HSE06 saddle search and search for lower states, in the DFT code (257 atoms): 93 s on one H100.", "PBEsol relaxation and search for lower states of the perfect supercell, in the DFT code (256 atoms): 171 s on 32 vCPUs (AMD EPYC).", "PBEsol relaxation and search for lower states, in the DFT code (257 atoms): 322 s on 32 vCPUs (AMD EPYC 9755).", "PBEsol saddle search and search for lower states, in the DFT code (257 atoms): 376 s on 32 vCPUs (AMD EPYC 9755)."]}